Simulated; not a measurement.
{"subject": "Diffusion of one Au adatom on monolayer WS₂", "series": ["Adatoms on monolayer WS₂, in which the adatom changes", "Au adatoms on free-standing monolayers, in which the monolayer changes"], "substrate": "The cell has W₁₆S₃₂ and one adatom, in 12.68 × 12.68 Å at 60°, and is 18.6 Å high. The sheet is free-standing, with no atom held, and its unstrained r²SCAN+rVV10 lattice constant is 3.170 Å. The clean slab was relaxed in each semilocal method, also from one random shake, which found nothing lower by over 0.02 eV.", "method": {"r²SCAN+rVV10": "Plane-wave PAW in the DFT code, with a cutoff of 450 eV (the middle of a smooth one), 2 × 2 k-points centred on Γ, Gaussian smearing of 0.01 eV extrapolated to zero, and a dipole correction. Spin is collinear, with a free moment. Each site and saddle is converged to 0.03 eV/Å on DFT's own forces, and each saddle's DFT curvature along its path is negative or nearly zero, unless a doubt says otherwise. Forces had an SCF tolerance of 1e-6 eV an atom, which is looser than the default. Each energy had the default, and the program's search for lower electronic states.", "rev-vdW-DF2": "Converged in the same way at its own lattice constant (+0.1%), with a cutoff of 420 eV. Its points began at r²SCAN+rVV10's, and it had no search of its own for other sites or paths.", "PBEsol": "Converged in the same way at its own lattice constant (-0.8%), with a cutoff of 420 eV. r²SCAN+rVV10's points didn't give its barriers, so it had a search of its own, from those paths.", "HSE06+D3(BJ)": "Single points on r²SCAN+rVV10's structures, at 420 eV, with the search for lower electronic states. D3 has its published weights, under which its coefficients can jump along a path, so the barriers are HSE06's without it. Only each route's highest saddle was repeated.", "search": "The learned potential PET-MAD-S v1.6.0, corrected to this case's 10 r²SCAN+rVV10 points, proposed the structures. From 6 unlike places it found 1 site and traced 1 path between sites. Exchange with the surface's atoms isn't covered. Every energy here is DFT's, but which sites a saddle joins, and the stability of each point in other directions, rest on that corrected potential.", "left_out": "The energies have no zero-point or thermal part, and no spin–orbit coupling. The cell is neutral, and the surface has no defects but those named."}, "known_errors": ["Against 87 measured barriers on flat faces, mostly of metals, r²SCAN+rVV10's median error is 26% (0.08 eV), more often too high than too low, which misses our mark of 20%. Between cases that share an adatom or a substrate and differ by over 0.1 eV, it has the right order in 169 of 186 pairs, with a mean error of 47% of the mean difference. The measurements have errors too, and those of different laboratories sometimes differ severalfold. Only 9 of them aren't on metals (Ge(001), Si(001), TiO2(110), graphene), and there the median error is 31% (0.09 eV), or 26% in PBEsol.", "Against 26 measured adsorption energies of metal atoms, nearly all on metals, r²SCAN+rVV10's median error is 26% (0.53 eV; always guessing the measured median gives 15%), and it binds too strongly in 21. That misses our mark of 10%.", "A harder search from other starts, begun on another potential, was made for 10 random cases of this sort. It changed 1 of 8 barriers by over 0.03 eV (+0.03 eV), and 1 more had a value in only one of the searches. Rearranged structures are only met by chance, and it met one over 0.1 eV below the usual search's lowest in none of those cases. In one its lowest site was 0.4 eV (15%) higher.", "In 5 random cases on sheets, a wider cell changed barriers by a mean of 0.01 eV (2% of their mean size) and at most 0.02 eV, and adsorption energies by a mean of 0.03 eV (1% of their mean size) and at most 0.08 eV. In 1 case the larger cell gave no barrier."], "meanings": "An adsorption energy is from the clean slab and the free atom, and is negative where the atom binds. A barrier for hopping is the highest saddle on the lowest route that was found from the adatom's lowest site to a copy of it, less that site's energy. A structure counts as rearranged, and not as a site, if an atom of the slab has left its place, or if the adatom lies over 2 Å below where it would touch the slab from above (by covalent radii).", "energies_eV": {"barrier for hopping, in the easiest direction": {"r²SCAN+rVV10": 0.102, "rev-vdW-DF2": 0.06, "PBEsol": 0.008, "HSE06": 0.083}, "adsorption energy": {"r²SCAN+rVV10": -0.964, "rev-vdW-DF2": -0.825, "PBEsol": -0.914, "HSE06+D3(BJ)": -0.886}}, "agreement_between_methods": ["The barrier for hopping spans 0.094 eV among these 4 methods, or 149% of their mean size.", "The adsorption energy spans 0.139 eV among these 4 methods, or 15% of their mean size.", "They agree on the sign of each energy that more than one of them gives."], "rates_per_second": {"about": "At 25, 100, 250 and 400 °C, for crossing one copy of that saddle from the site that its barrier counts from, by transition-state theory with no tunnelling or recrossing. The prefactors haven't been checked against measurements, and an error of 0.1 eV in a barrier changes a rate 49-fold at 25 °C and 5.6-fold at 400 °C.", "hopping, in the easiest direction": {"prefactor": "6.2e12, 7.8e12, 1.1e13, 1.4e13 (assumed to be kT/h, so these rates may be tenfold off or more)", "note": "The barrier is under 3 kT from 25 °C in rev-vdW-DF2 and PBEsol, and from 100 °C in HSE06, and from 250 °C in r²SCAN+rVV10. The motion is then no longer by separate hops, and the rate is only a scale.", "r²SCAN+rVV10": "1.2e11, 3.3e11, 1.1e12, 2.4e12", "rev-vdW-DF2": "6.0e11, 1.2e12, 2.9e12, 5.0e12", "PBEsol": "4.6e12, 6.1e12, 9.1e12, 1.2e13", "HSE06": "2.5e11, 5.9e11, 1.7e12, 3.4e12", "fastest_over_slowest": "39, 19, 8, 5.1"}}, "routes_in_r²SCAN+rVV10": {"barrier for hopping, in the easiest direction": "Routes of this height span the whole plane. On the corrected potential one of them has 1 move, of 3.2 Å, and advances by (-3.2, 0.0) Å."}, "sites_and_saddles_in_r²SCAN+rVV10": {"lowest site": {"place": "the site above S", "nearest_neighbours_A": "1 S at 2.32", "height_over_the_clean_slab's_outermost_atom_A": 2.29, "most_displaced_atom_of_the_slab": "S, by 0.03 Å", "adatom's_Bader_charge_e": -0.08, "adatom's_Hirshfeld_moment_muB": 0.68, "cell's_moment_muB": 1.0, "highest_filled_and_lowest_empty_level_at_the_sampled_k_points_from_the_vacuum_eV": {"r²SCAN+rVV10": [-5.26, -4.42], "HSE06+D3(BJ)": [-5.18, -4.07]}, "atoms_around_the_adatom_A": "Au 0.00 0.00 0.00; S -0.02 -0.02 -2.32; S 1.56 2.73 -2.29; S 3.15 -0.02 -2.29; S -1.61 2.73 -2.28; S 1.56 -2.76 -2.28; S -3.19 -0.02 -2.28; S -1.61 -2.76 -2.28"}, "saddle of the hop": {"energy_over_the_lowest_site_eV": 0.102, "place": "0.4 Å from a hexagon's centre", "nearest_neighbours_A": "2 S at 2.66, 1 S at 3.02, 1 S at 3.89, 1 W at 3.92", "height_over_the_clean_slab's_outermost_atom_A": 2.07, "most_displaced_atom_of_the_slab": "S, by 0.01 Å", "adatom's_Bader_charge_e": -0.01, "adatom's_Hirshfeld_moment_muB": 0.61, "cell's_moment_muB": 1.0, "highest_filled_and_lowest_empty_level_at_the_sampled_k_points_from_the_vacuum_eV": {"r²SCAN+rVV10": [-5.29, -4.66], "HSE06+D3(BJ)": [-5.23, -4.29]}, "adatom's_rough_share_of_the_motion_along_the_path": 0.96, "atoms_around_the_adatom_A": "Au 0.00 0.00 0.00; S -1.58 -0.55 -2.07; S 1.58 -0.55 -2.07; S 0.00 2.20 -2.07; S 0.00 -3.29 -2.07; W 0.00 -1.46 -3.64; W -1.58 1.28 -3.63; W 1.58 1.28 -3.63"}}, "in_the_other_searches": {"PBEsol": {"lowest site": {"place": "0.8 Å from a hexagon's centre", "nearest_neighbours_A": "1 S at 2.37", "size_of_the_adatom's_moment_muB": 0.57}, "saddle of the easiest hop": {"place": "0.3 Å from the site above S", "nearest_neighbours_A": "1 S at 2.31", "size_of_the_adatom's_moment_muB": 0.62}}}, "clean_surface": {"band_edges_on_a_Γ_centred_3x3_mesh_from_the_vacuum_eV": {"r²SCAN+rVV10": [-5.95, -3.98], "HSE06+D3(BJ)": [-6.12, -3.79]}, "the_same_at_the_k_points_of_the_adatom's_runs,_which_can_miss_the_edges": {"r²SCAN+rVV10": [-5.98, -3.7], "HSE06+D3(BJ)": [-6.19, -3.47]}}, "free_atom": {"moment_muB": {"r²SCAN+rVV10": 1.0, "rev-vdW-DF2": 1.0, "PBEsol": 1.0, "HSE06+D3(BJ)": 1.0}}, "run_times": ["r²SCAN+rVV10 scan of a sheet's lattice constant in the DFT code (3 atoms): 13 s on 8 vCPUs (AMD EPYC).", "r²SCAN+rVV10 relaxation of a clean slab (48 atoms): 66 s on 16 vCPUs (AMD EPYC).", "search for sites and paths on the learned potential PET-MAD-S v1.6.0 (49 atoms): 50 s on 8 vCPUs (AMD EPYC).", "r²SCAN+rVV10 single points that steer the search in the DFT code, 3 runs (49 atoms): 25 to 147 s each on 16 vCPUs (AMD EPYC, Intel Xeon).", "search for sites and paths on the learned potential PET-MAD-S v1.6.0, corrected to the DFT points so far, 7 runs (49 atoms): 79 to 173 s each on 8 vCPUs (AMD EPYC, Intel Xeon).", "r²SCAN+rVV10 points that settle a minimum, and its search for lower states, in the DFT code (49 atoms): 170 s on 16 vCPUs (Intel Xeon).", "r²SCAN+rVV10 points that settle a saddle, and its search for lower states, in the DFT code (49 atoms): 446 s on 16 vCPUs (Intel Xeon).", "r²SCAN+rVV10 single point of a clean slab, with the search for lower states, in the DFT code (48 atoms): 67 s on 16 vCPUs (AMD EPYC).", "r²SCAN+rVV10 states of a free atom in the DFT code (1 atoms): 21 s on 8 vCPUs (AMD EPYC).", "r²SCAN+rVV10 single point of a clean slab, for its band edges, in the DFT code (48 atoms): 16 s on 32 vCPUs (Intel Xeon).", "r²SCAN+rVV10 single points for the adatom's vibrations in the DFT code, 2 runs (49 atoms): 218 to 319 s each on 16 vCPUs (AMD EPYC 9755, Intel Xeon Platinum 8488C).", "rev-vdW-DF2 scan of a sheet's lattice constant in the DFT code (3 atoms): 23 s on 8 vCPUs (AMD EPYC).", "rev-vdW-DF2 relaxation of a clean slab, 2 runs (48 atoms): 11 to 73 s each on 16 vCPUs (AMD EPYC, Intel Xeon 6975P-C).", "rev-vdW-DF2 single point of a clean slab, with the search for lower states, in the DFT code (48 atoms): 62 s on 16 vCPUs (Intel Xeon).", "rev-vdW-DF2 states of a free atom in the DFT code (1 atoms): 17 s on 8 vCPUs (AMD EPYC).", "rev-vdW-DF2 points that settle a minimum, and its search for lower states, in the DFT code (49 atoms): 129 s on 16 vCPUs (AMD EPYC).", "rev-vdW-DF2 points that settle a saddle, and its search for lower states, in the DFT code (49 atoms): 112 s on 16 vCPUs (AMD EPYC).", "PBEsol scan of a sheet's lattice constant in the DFT code (3 atoms): 12 s on 8 vCPUs (AMD EPYC).", "PBEsol relaxation of a clean slab, 2 runs (48 atoms): 9 to 92 s each on 16 vCPUs (AMD EPYC, Intel Xeon).", "PBEsol single point of a clean slab, with the search for lower states, in the DFT code (48 atoms): 34 s on 16 vCPUs (AMD EPYC).", "PBEsol states of a free atom in the DFT code (1 atoms): 10 s on 8 vCPUs (AMD EPYC).", "PBEsol points that settle a minimum, and its search for lower states, in the DFT code, 3 runs (49 atoms): 46 to 94 s each on 16 vCPUs (AMD EPYC).", "PBEsol points that settle a saddle, and its search for lower states, in the DFT code, 2 runs (49 atoms): 84 to 121 s each on 16 vCPUs (AMD EPYC).", "PBEsol single points that steer the search in the DFT code, 2 runs (49 atoms): 31 to 68 s each on 16 vCPUs (Intel Xeon, Intel Xeon 6975P-C).", "HSE06+D3(BJ) single point of a clean slab, with the search for lower states, in the DFT code (48 atoms): 701 s on 32 vCPUs (AMD EPYC 9755).", "HSE06+D3(BJ) states of a free atom in the DFT code (1 atoms): 19 s on 8 vCPUs (AMD EPYC).", "HSE06+D3(BJ) single point of a clean slab, for its band edges, in the DFT code (48 atoms): 32 s on 32 vCPUs (Intel Xeon).", "HSE06+D3(BJ) single points, with the search for lower states, in the DFT code (49 atoms): 847 s on 32 vCPUs (AMD EPYC 9755)."]}